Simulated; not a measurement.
{"formula": "La2Ti2O7", "space_group": "P2_1", "property": "infrared spectrum", "method": {"name": "r²SCAN, from the harmonic vibrations at Γ and the Born charges", "program": "dft", "known_error": "In our tests of r²SCAN on 200 measured infrared and Raman lines of 41 crystals, half of the frequencies were within 1.6% and nine in ten within 7%, soft ones worst, but no intensity was compared with a measurement."}, "notes": ["By symmetry, the optical modes are 65A + 64B, seen in both Raman and infrared spectra.", "Only a few kinds of bond are examined in naming a mode's motion, so it may also stretch others.", "The lines are at their harmonic, transverse frequencies. Stability away from Γ wasn't calculated. Intensities are areas, averaged over directions and for a mole of the formula as it's written. A relative one has the largest as 100. Brackets give the direction of the field that is absorbed. Only the main shares of the kinetic energy are given.", "The remaining notes are on the crystal's structure and ground state.", "In a wide-gap oxide of Ti, V, Nb, Ta, Mo or W, the gap in r²SCAN is typically 0 to 15% below the measured edge of absorption, by our tests."], "values": {"infrared_active_lines": 129, "strongest_line_cm-1": 184, "its_intensity_km_per_mol": 1740, "total_intensity_km_per_mol": 16231, "highest_polar_longitudinal_frequency_cm-1": 823, "lines": [{"frequency_cm-1": 37, "symmetry": "B (⊥ b)", "relative_intensity": 3, "raman_active": true, "kinetic_energy": "La 75%, O 15%"}, {"frequency_cm-1": 46, "symmetry": "A (∥ b)", "relative_intensity": 6, "raman_active": true, "kinetic_energy": "La 78%"}, {"frequency_cm-1": 61, "symmetry": "A (∥ b)", "relative_intensity": 0, "raman_active": true, "kinetic_energy": "La 86%"}, {"frequency_cm-1": 70, "symmetry": "A (∥ b)", "relative_intensity": 0, "raman_active": true, "kinetic_energy": "La 52%, Ti 42%"}, {"frequency_cm-1": 75, "symmetry": "B (⊥ b)", "relative_intensity": 0, "raman_active": true, "kinetic_energy": "La 62%, O 21%, Ti 17%"}, {"frequency_cm-1": 75, "symmetry": "B (⊥ b)", "relative_intensity": 14, "raman_active": true, "kinetic_energy": "La 57%, Ti 31%"}, {"frequency_cm-1": 84, "symmetry": "B (⊥ b)", "relative_intensity": 1, "raman_active": true, "kinetic_energy": "La 90%"}, {"frequency_cm-1": 87, "symmetry": "A (∥ b)", "relative_intensity": 0, "raman_active": true, "kinetic_energy": "La 88%"}, {"frequency_cm-1": 93, "symmetry": "A (∥ b)", "relative_intensity": 0, "raman_active": true, "kinetic_energy": "La 76%"}, {"frequency_cm-1": 93, "symmetry": "B (⊥ b)", "relative_intensity": 10, "raman_active": true, "kinetic_energy": "La 78%"}, {"frequency_cm-1": 97, "symmetry": "A (∥ b)", "relative_intensity": 0, "raman_active": true, "kinetic_energy": "La 79%"}, {"frequency_cm-1": 102, "symmetry": "A (∥ b)", "relative_intensity": 1, "raman_active": true, "kinetic_energy": "La 83%"}, {"frequency_cm-1": 104, "symmetry": "B (⊥ b)", "relative_intensity": 0, "raman_active": true, "kinetic_energy": "La 93%"}, {"frequency_cm-1": 110, "symmetry": "B (⊥ b)", "relative_intensity": 6, "raman_active": true, "kinetic_energy": "La 57%, O 30%"}, {"frequency_cm-1": 111, "symmetry": "A (∥ b)", "relative_intensity": 2, "raman_active": true, "kinetic_energy": "La 80%"}, {"frequency_cm-1": 113, "symmetry": "B (⊥ b)", "relative_intensity": 45, "raman_active": true, "kinetic_energy": "Ti 53%, La 39%"}, {"frequency_cm-1": 124, "symmetry": "B (⊥ b)", "relative_intensity": 8, "raman_active": true, "kinetic_energy": "La 73%"}, {"frequency_cm-1": 128, "symmetry": "A (∥ b)", "relative_intensity": 6, "raman_active": true, "kinetic_energy": "La 86%"}, {"frequency_cm-1": 129, "symmetry": "A (∥ b)", "relative_intensity": 0, "raman_active": true, "kinetic_energy": "La 60%, Ti 34%"}, {"frequency_cm-1": 133, "symmetry": "B (⊥ b)", "relative_intensity": 5, "raman_active": true, "kinetic_energy": "La 60%, O 30%"}, {"frequency_cm-1": 136, "symmetry": "A (∥ b)", "relative_intensity": 0, "raman_active": true, "kinetic_energy": "La 60%, O 27%"}, {"frequency_cm-1": 139, "symmetry": "B (⊥ b)", "relative_intensity": 3, "raman_active": true, "kinetic_energy": "La 76%, O 17%"}, {"frequency_cm-1": 152, "symmetry": "A (∥ b)", "relative_intensity": 1, "raman_active": true, "kinetic_energy": "Ti 52%, La 34%"}, {"frequency_cm-1": 152, "symmetry": "B (⊥ b)", "relative_intensity": 2, "raman_active": true, "kinetic_energy": "O 50%, Ti 33%, La 17%"}, {"frequency_cm-1": 158, "symmetry": "A (∥ b)", "relative_intensity": 26, "raman_active": true, "kinetic_energy": "O 55%, La 33%"}, {"frequency_cm-1": 159, "symmetry": "B (⊥ b)", "relative_intensity": 4, "raman_active": true, "kinetic_energy": "La 59%, O 27%"}, {"frequency_cm-1": 168, "symmetry": "A (∥ b)", "relative_intensity": 2, "raman_active": true, "kinetic_energy": "O 62%, Ti 25%"}, {"frequency_cm-1": 171, "symmetry": "B (⊥ b)", "relative_intensity": 4, "raman_active": true, "kinetic_energy": "O 46%, La 39%"}, {"frequency_cm-1": 174, "symmetry": "A (∥ b)", "relative_intensity": 5, "raman_active": true, "kinetic_energy": "O 63%, Ti 27%"}, {"frequency_cm-1": 175, "symmetry": "B (⊥ b)", "relative_intensity": 38, "raman_active": true, "kinetic_energy": "La 60%, O 31%"}, {"frequency_cm-1": 178, "symmetry": "A (∥ b)", "relative_intensity": 1, "raman_active": true, "kinetic_energy": "O 47%, La 33%, Ti 20%"}, {"frequency_cm-1": 179, "symmetry": "B (⊥ b)", "relative_intensity": 46, "raman_active": true, "kinetic_energy": "O 49%, Ti 27%, La 24%"}, {"frequency_cm-1": 184, "symmetry": "B (⊥ b)", "relative_intensity": 100, "raman_active": true, "kinetic_energy": "Ti 44%, O 43%", "motion": "stretches Ti–O"}, {"frequency_cm-1": 185, "symmetry": "A (∥ b)", "relative_intensity": 22, "raman_active": true, "kinetic_energy": "O 67%, La 25%"}, {"frequency_cm-1": 191, "symmetry": "A (∥ b)", "relative_intensity": 2, "raman_active": true, "kinetic_energy": "O 54%, La 30%, Ti 16%"}, {"frequency_cm-1": 198, "symmetry": "A (∥ b)", "relative_intensity": 0, "raman_active": true, "kinetic_energy": "O 53%, La 30%, Ti 17%"}, {"frequency_cm-1": 203, "symmetry": "B (⊥ b)", "relative_intensity": 1, "raman_active": true, "kinetic_energy": "O 75%, La 15%"}, {"frequency_cm-1": 209, "symmetry": "A (∥ b)", "relative_intensity": 7, "raman_active": true, "kinetic_energy": "O 55%, Ti 30%, La 15%"}, {"frequency_cm-1": 211, "symmetry": "B (⊥ b)", "relative_intensity": 3, "raman_active": true, "kinetic_energy": "O 70%, Ti 21%"}, {"frequency_cm-1": 214, "symmetry": "A (∥ b)", "relative_intensity": 0, "raman_active": true, "kinetic_energy": "O 63%, Ti 32%"}, {"frequency_cm-1": 220, "symmetry": "B (⊥ b)", "relative_intensity": 18, "raman_active": true, "kinetic_energy": "O 50%, Ti 42%"}, {"frequency_cm-1": 223, "symmetry": "B (⊥ b)", "relative_intensity": 1, "raman_active": true, "kinetic_energy": "O 74%, Ti 16%"}, {"frequency_cm-1": 223, "symmetry": "A (∥ b)", "relative_intensity": 0, "raman_active": true, "kinetic_energy": "O 74%, Ti 18%"}, {"frequency_cm-1": 228, "symmetry": "B (⊥ b)", "relative_intensity": 2, "raman_active": true, "kinetic_energy": "O 58%, Ti 39%"}, {"frequency_cm-1": 229, "symmetry": "A (∥ b)", "relative_intensity": 0, "raman_active": true, "kinetic_energy": "O 62%, Ti 33%"}, {"frequency_cm-1": 235, "symmetry": "A (∥ b)", "relative_intensity": 0, "raman_active": true, "kinetic_energy": "O 72%, Ti 20%"}, {"frequency_cm-1": 241, "symmetry": "A (∥ b)", "relative_intensity": 0, "raman_active": true, "kinetic_energy": "O 90%"}, {"frequency_cm-1": 244, "symmetry": "A (∥ b)", "relative_intensity": 3, "raman_active": true, "kinetic_energy": "O 64%, Ti 27%"}, {"frequency_cm-1": 244, "symmetry": "B (⊥ b)", "relative_intensity": 7, "raman_active": true, "kinetic_energy": "O 68%, Ti 27%"}, {"frequency_cm-1": 251, "symmetry": "A (∥ b)", "relative_intensity": 3, "raman_active": true, "kinetic_energy": "O 71%, Ti 22%"}, {"frequency_cm-1": 255, "symmetry": "B (⊥ b)", "relative_intensity": 8, "raman_active": true, "kinetic_energy": "O 88%"}, {"frequency_cm-1": 265, "symmetry": "A (∥ b)", "relative_intensity": 5, "raman_active": true, "kinetic_energy": "O 79%, Ti 17%"}, {"frequency_cm-1": 267, "symmetry": "B (⊥ b)", "relative_intensity": 2, "raman_active": true, "kinetic_energy": "O 80%, Ti 15%"}, {"frequency_cm-1": 272, "symmetry": "B (⊥ b)", "relative_intensity": 1, "raman_active": true, "kinetic_energy": "O 89%"}, {"frequency_cm-1": 273, "symmetry": "B (⊥ b)", "relative_intensity": 0, "raman_active": true, "kinetic_energy": "O 80%, Ti 18%"}, {"frequency_cm-1": 281, "symmetry": "A (∥ b)", "relative_intensity": 4, "raman_active": true, "kinetic_energy": "O 79%, Ti 17%"}, {"frequency_cm-1": 288, "symmetry": "B (⊥ b)", "relative_intensity": 27, "raman_active": true, "kinetic_energy": "O 84%"}, {"frequency_cm-1": 288, "symmetry": "B (⊥ b)", "relative_intensity": 6, "raman_active": true, "kinetic_energy": "O 88%"}, {"frequency_cm-1": 290, "symmetry": "A (∥ b)", "relative_intensity": 0, "raman_active": true, "kinetic_energy": "O 89%"}, {"frequency_cm-1": 303, "symmetry": "A (∥ b)", "relative_intensity": 0, "raman_active": true, "kinetic_energy": "O 89%"}, {"frequency_cm-1": 310, "symmetry": "B (⊥ b)", "relative_intensity": 3, "raman_active": true, "kinetic_energy": "O 67%, Ti 32%"}, {"frequency_cm-1": 315, "symmetry": "A (∥ b)", "relative_intensity": 6, "raman_active": true, "kinetic_energy": "O 57%, Ti 39%"}, {"frequency_cm-1": 317, "symmetry": "B (⊥ b)", "relative_intensity": 0, "raman_active": true, "kinetic_energy": "O 76%, Ti 22%"}, {"frequency_cm-1": 320, "symmetry": "A (∥ b)", "relative_intensity": 11, "raman_active": true, "kinetic_energy": "O 84%"}, {"frequency_cm-1": 326, "symmetry": "B (⊥ b)", "relative_intensity": 2, "raman_active": true, "kinetic_energy": "O 56%, Ti 39%"}, {"frequency_cm-1": 328, "symmetry": "A (∥ b)", "relative_intensity": 10, "raman_active": true, "kinetic_energy": "O 87%"}, {"frequency_cm-1": 335, "symmetry": "A (∥ b)", "relative_intensity": 0, "raman_active": true, "kinetic_energy": "O 93%"}, {"frequency_cm-1": 339, "symmetry": "A (∥ b)", "relative_intensity": 2, "raman_active": true, "kinetic_energy": "O 97%"}, {"frequency_cm-1": 344, "symmetry": "A (∥ b)", "relative_intensity": 52, "raman_active": true, "kinetic_energy": "O 54%, Ti 43%"}, {"frequency_cm-1": 347, "symmetry": "B (⊥ b)", "relative_intensity": 18, "raman_active": true, "kinetic_energy": "O 78%, Ti 20%"}, {"frequency_cm-1": 350, "symmetry": "A (∥ b)", "relative_intensity": 2, "raman_active": true, "kinetic_energy": "O 86%"}, {"frequency_cm-1": 352, "symmetry": "B (⊥ b)", "relative_intensity": 4, "raman_active": true, "kinetic_energy": "O 73%, Ti 24%"}, {"frequency_cm-1": 361, "symmetry": "B (⊥ b)", "relative_intensity": 0, "raman_active": true, "kinetic_energy": "O 72%, Ti 26%"}, {"frequency_cm-1": 364, "symmetry": "A (∥ b)", "relative_intensity": 1, "raman_active": true, "kinetic_energy": "O 70%, Ti 29%"}, {"frequency_cm-1": 371, "symmetry": "A (∥ b)", "relative_intensity": 2, "raman_active": true, "kinetic_energy": "O 63%, Ti 36%"}, {"frequency_cm-1": 372, "symmetry": "B (⊥ b)", "relative_intensity": 20, "raman_active": true, "kinetic_energy": "O 63%, Ti 37%"}, {"frequency_cm-1": 375, "symmetry": "B (⊥ b)", "relative_intensity": 0, "raman_active": true, "kinetic_energy": "O 65%, Ti 32%"}, {"frequency_cm-1": 379, "symmetry": "A (∥ b)", "relative_intensity": 3, "raman_active": true, "kinetic_energy": "O 79%, Ti 18%"}, {"frequency_cm-1": 382, "symmetry": "B (⊥ b)", "relative_intensity": 19, "raman_active": true, "kinetic_energy": "O 78%, Ti 20%"}, {"frequency_cm-1": 386, "symmetry": "A (∥ b)", "relative_intensity": 8, "raman_active": true, "kinetic_energy": "O 60%, Ti 39%"}, {"frequency_cm-1": 387, "symmetry": "B (⊥ b)", "relative_intensity": 10, "raman_active": true, "kinetic_energy": "O 89%"}, {"frequency_cm-1": 389, "symmetry": "B (⊥ b)", "relative_intensity": 23, "raman_active": true, "kinetic_energy": "O 85%"}, {"frequency_cm-1": 393, "symmetry": "A (∥ b)", "relative_intensity": 1, "raman_active": true, "kinetic_energy": "O 56%, Ti 43%"}, {"frequency_cm-1": 396, "symmetry": "B (⊥ b)", "relative_intensity": 42, "raman_active": true, "kinetic_energy": "O 57%, Ti 41%"}, {"frequency_cm-1": 399, "symmetry": "A (∥ b)", "relative_intensity": 0, "raman_active": true, "kinetic_energy": "O 86%"}, {"frequency_cm-1": 414, "symmetry": "A (∥ b)", "relative_intensity": 0, "raman_active": true, "kinetic_energy": "O 63%, Ti 35%"}, {"frequency_cm-1": 415, "symmetry": "B (⊥ b)", "relative_intensity": 0, "raman_active": true, "kinetic_energy": "O 71%, Ti 27%"}, {"frequency_cm-1": 419, "symmetry": "A (∥ b)", "relative_intensity": 0, "raman_active": true, "kinetic_energy": "O 85%"}, {"frequency_cm-1": 425, "symmetry": "B (⊥ b)", "relative_intensity": 0, "raman_active": true, "kinetic_energy": "O 85%"}, {"frequency_cm-1": 429, "symmetry": "B (⊥ b)", "relative_intensity": 0, "raman_active": true, "kinetic_energy": "O 95%"}, {"frequency_cm-1": 440, "symmetry": "A (∥ b)", "relative_intensity": 3, "raman_active": true, "kinetic_energy": "O 90%"}, {"frequency_cm-1": 441, "symmetry": "B (⊥ b)", "relative_intensity": 2, "raman_active": true, "kinetic_energy": "O 70%, Ti 27%"}, {"frequency_cm-1": 448, "symmetry": "B (⊥ b)", "relative_intensity": 10, "raman_active": true, "kinetic_energy": "O 85%"}, {"frequency_cm-1": 451, "symmetry": "B (⊥ b)", "relative_intensity": 4, "raman_active": true, "kinetic_energy": "O 82%, Ti 18%", "motion": "stretches Ti–O"}, {"frequency_cm-1": 453, "symmetry": "A (∥ b)", "relative_intensity": 0, "raman_active": true, "kinetic_energy": "O 98%", "motion": "stretches Ti–O"}, {"frequency_cm-1": 455, "symmetry": "A (∥ b)", "relative_intensity": 19, "raman_active": true, "kinetic_energy": "O 74%, Ti 25%"}, {"frequency_cm-1": 475, "symmetry": "B (⊥ b)", "relative_intensity": 0, "raman_active": true, "kinetic_energy": "O 94%"}, {"frequency_cm-1": 477, "symmetry": "A (∥ b)", "relative_intensity": 0, "raman_active": true, "kinetic_energy": "O 98%", "motion": "stretches Ti–O"}, {"frequency_cm-1": 481, "symmetry": "B (⊥ b)", "relative_intensity": 0, "raman_active": true, "kinetic_energy": "O 97%", "motion": "stretches Ti–O"}, {"frequency_cm-1": 484, "symmetry": "A (∥ b)", "relative_intensity": 14, "raman_active": true, "kinetic_energy": "O 87%"}, {"frequency_cm-1": 487, "symmetry": "B (⊥ b)", "relative_intensity": 0, "raman_active": true, "kinetic_energy": "O 98%", "motion": "stretches Ti–O"}, {"frequency_cm-1": 496, "symmetry": "A (∥ b)", "relative_intensity": 1, "raman_active": true, "kinetic_energy": "O 87%", "motion": "stretches Ti–O"}, {"frequency_cm-1": 497, "symmetry": "B (⊥ b)", "relative_intensity": 5, "raman_active": true, "kinetic_energy": "O 84%, Ti 15%", "motion": "stretches Ti–O"}, {"frequency_cm-1": 506, "symmetry": "A (∥ b)", "relative_intensity": 2, "raman_active": true, "kinetic_energy": "O 91%", "motion": "stretches Ti–O"}, {"frequency_cm-1": 512, "symmetry": "B (⊥ b)", "relative_intensity": 1, "raman_active": true, "kinetic_energy": "O 85%"}, {"frequency_cm-1": 516, "symmetry": "A (∥ b)", "relative_intensity": 0, "raman_active": true, "kinetic_energy": "O 85%"}, {"frequency_cm-1": 518, "symmetry": "B (⊥ b)", "relative_intensity": 19, "raman_active": true, "kinetic_energy": "O 99%", "motion": "stretches Ti–O"}, {"frequency_cm-1": 524, "symmetry": "B (⊥ b)", "relative_intensity": 16, "raman_active": true, "kinetic_energy": "O 92%", "motion": "stretches Ti–O"}, {"frequency_cm-1": 525, "symmetry": "A (∥ b)", "relative_intensity": 0, "raman_active": true, "kinetic_energy": "O 91%", "motion": "stretches Ti–O"}, {"frequency_cm-1": 537, "symmetry": "A (∥ b)", "relative_intensity": 65, "raman_active": true, "kinetic_energy": "O 77%, Ti 23%", "motion": "stretches Ti–O"}, {"frequency_cm-1": 548, "symmetry": "B (⊥ b)", "relative_intensity": 3, "raman_active": true, "kinetic_energy": "O 75%, Ti 25%"}, {"frequency_cm-1": 556, "symmetry": "A (∥ b)", "relative_intensity": 0, "raman_active": true, "kinetic_energy": "O 80%, Ti 19%", "motion": "stretches Ti–O"}, {"frequency_cm-1": 562, "symmetry": "B (⊥ b)", "relative_intensity": 0, "raman_active": true, "kinetic_energy": "O 77%, Ti 23%", "motion": "stretches Ti–O"}, {"frequency_cm-1": 563, "symmetry": "A (∥ b)", "relative_intensity": 1, "raman_active": true, "kinetic_energy": "O 89%", "motion": "stretches Ti–O"}, {"frequency_cm-1": 598, "symmetry": "B (⊥ b)", "relative_intensity": 1, "raman_active": true, "kinetic_energy": "O 82%, Ti 17%", "motion": "stretches Ti–O"}, {"frequency_cm-1": 600, "symmetry": "A (∥ b)", "relative_intensity": 4, "raman_active": true, "kinetic_energy": "O 83%, Ti 17%", "motion": "stretches Ti–O"}, {"frequency_cm-1": 609, "symmetry": "A (∥ b)", "relative_intensity": 0, "raman_active": true, "kinetic_energy": "O 84%, Ti 16%", "motion": "stretches Ti–O"}, {"frequency_cm-1": 615, "symmetry": "B (⊥ b)", "relative_intensity": 7, "raman_active": true, "kinetic_energy": "O 78%, Ti 22%", "motion": "stretches Ti–O"}, {"frequency_cm-1": 626, "symmetry": "A (∥ b)", "relative_intensity": 1, "raman_active": true, "kinetic_energy": "O 77%, Ti 22%", "motion": "stretches Ti–O"}, {"frequency_cm-1": 628, "symmetry": "B (⊥ b)", "relative_intensity": 4, "raman_active": true, "kinetic_energy": "O 82%, Ti 17%", "motion": "stretches Ti–O"}, {"frequency_cm-1": 640, "symmetry": "B (⊥ b)", "relative_intensity": 2, "raman_active": true, "kinetic_energy": "O 79%, Ti 19%", "motion": "stretches Ti–O"}, {"frequency_cm-1": 723, "symmetry": "B (⊥ b)", "relative_intensity": 20, "raman_active": true, "kinetic_energy": "O 89%", "motion": "stretches Ti–O"}, {"frequency_cm-1": 728, "symmetry": "A (∥ b)", "relative_intensity": 0, "raman_active": true, "kinetic_energy": "O 94%", "motion": "stretches Ti–O"}, {"frequency_cm-1": 745, "symmetry": "B (⊥ b)", "relative_intensity": 1, "raman_active": true, "kinetic_energy": "O 95%", "motion": "stretches Ti–O"}, {"frequency_cm-1": 772, "symmetry": "A (∥ b)", "relative_intensity": 6, "raman_active": true, "kinetic_energy": "O 87%", "motion": "stretches Ti–O"}, {"frequency_cm-1": 779, "symmetry": "B (⊥ b)", "relative_intensity": 0, "raman_active": true, "kinetic_energy": "O 92%", "motion": "stretches Ti–O"}, {"frequency_cm-1": 784, "symmetry": "A (∥ b)", "relative_intensity": 0, "raman_active": true, "kinetic_energy": "O 84%, Ti 15%", "motion": "stretches Ti–O"}, {"frequency_cm-1": 792, "symmetry": "B (⊥ b)", "relative_intensity": 0, "raman_active": true, "kinetic_energy": "O 91%", "motion": "stretches Ti–O"}, {"frequency_cm-1": 795, "symmetry": "A (∥ b)", "relative_intensity": 7, "raman_active": true, "kinetic_energy": "O 87%", "motion": "stretches Ti–O"}]}, "structure": {"cell": {"a": 7.784, "b": 5.564, "c": 13.078, "beta": 98.57}, "sites": [["La", "2a", 0.1474, 0, 0.0819], ["La", "2a", 0.2267, 0.5906, 0.4026], ["La", "2a", 0.2792, 0.0963, 0.6148], ["La", "2a", 0.3505, 0.5429, 0.8894], ["Ti", "2a", 0.0318, 0.5845, 0.6193], ["Ti", "2a", 0.0775, 0.0533, 0.8225], ["Ti", "2a", 0.4168, 0.5491, 0.1741], ["Ti", "2a", 0.4726, 0.0858, 0.379], ["O", "2a", 0.0334, 0.3308, 0.5178], ["O", "2a", 0.0297, 0.8959, 0.686], ["O", "2a", 0.0864, 0.7929, 0.9076], ["O", "2a", 0.1033, 0.3861, 0.7266], ["O", "2a", 0.1216, 0.2734, 0.9303], ["O", "2a", 0.1741, 0.6319, 0.1952], ["O", "2a", 0.2233, 0.0508, 0.3924], ["O", "2a", 0.2733, 0.6612, 0.5932], ["O", "2a", 0.3274, 0.0217, 0.8084], ["O", "2a", 0.3834, 0.2782, 0.1028], ["O", "2a", 0.4033, 0.7633, 0.0611], ["O", "2a", 0.4381, 0.4001, 0.3154], ["O", "2a", 0.476, 0.3302, 0.5197], ["O", "2a", 0.4897, 0.8919, 0.2704]], "relaxed_in": "r²SCAN", "starting_structure": "a measured one from the Crystallography Open Database"}, "ground_state": {"method": "r²SCAN", "program": "dft", "energy_above_hull_meV_per_atom": 0, "magnetic_order": "none"}, "notes_on_the_results": {"notes": ["The Born charges, as means over directions and each element's atoms, are 4.31 for La, 5.53 for Ti and −2.81 for O. A line's dipole needn't follow from the mean Born charges, since their principal values run from 3.38 to 4.98 for La and from −5.11 to −1.40 for O."]}, "run_times": {"this_property": ["r²SCAN DFPT Γ-point phonons, permittivity and Born charges with their ground state (44 atoms, 18 k-points, further k-points of its own for the field's response): 3.8 min on 16 vCPUs (AMD EPYC).", "r²SCAN DFPT Γ-point phonons with their ground state (44 atoms, 72 k-points): 27 min on 16 vCPUs (AMD EPYC).", "Together these used 8.3 vCPU-hours."]}}